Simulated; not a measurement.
{"formula": "Ba3Cu4As4", "space_group": "C2/m", "property": "Bader charges", "method": {"name": "r²SCAN, with Bader's analysis of the density", "program": "our DFT code", "known_error": "In our tests on over 100 crystals, our DFT code's and VASP's mean charges of an element differed by 0.01 e in the median, and by about 0.3 e at most, in perchlorates, where our DFT code's match a calculation with all the electrons."}, "notes": ["Sites are numbered by element in the order of the structure's list, and are given only where an element's atoms differ by 0.05 e or more.", "A Bader charge is not an oxidation state: in a salt it's usually smaller, and in an alloy it also counts how the atoms share the space.", "Our own script averages the atoms' charges, and gives any maximum of the density on a bond between two like atoms of a non-metal or metalloid to those atoms.", "Electrons between the atoms, as in an electride, count as an atom's unless the density has a maximum there."], "structure": {"cell": {"a": 25.205, "b": 4.273, "c": 4.893, "beta": 97.85}, "sites": [["Ba", "2a", 0, 0, 0], ["Ba", "4i", 0.3464, 0, 0.8896], ["Cu", "4i", 0.0952, 0, 0.5672], ["Cu", "4i", 0.2616, 0, 0.371], ["As", "4i", 0.1915, 0, 0.6691], ["As", "4i", 0.4479, 0, 0.4621]], "relaxed_in": "r²SCAN", "starting_structure": "a calculated one from the Alexandria database"}, "values": {"mean_charges_e": {"Ba": 1.3, "Cu": -0.02, "As": -0.95}, "charges_of_unlike_sites_e": {"Cu1": -0.09, "Cu2": 0.06, "As1": -0.98, "As2": -0.92}, "mean_basin_volumes_Å3": {"Ba": 27.1, "Cu": 17.2, "As": 27.7}}, "ground_state": {"method": "r²SCAN", "program": "our DFT code", "energy_above_hull_meV_per_atom": 22, "magnetic_order": "none"}, "run_times": {"this_property": ["Our DFT code, r²SCAN single point with Bader charges (11 atoms, 400 k-points): 24 s on 16 vCPUs (AMD EPYC)."]}}